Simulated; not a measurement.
{"film": "amorphous InGaZnO₄ (cooled at 270 K/ps)", "defect": "one added H", "method": "Plane-wave PAW DFT in VASP 6.6.1, with the potentials In_d, Ga_d_GW, Zn, O and H, at 450 eV, in a periodic amorphous cell of about 72 metal atoms, made self-consistent at the one k-point (¼, ¼, ¼). Each run begins with a rough one in PBEsol, which in a charged cell gives a BRMIX warning, as it starts from neutral atoms. Every run is a single point at a structure that r²SCAN relaxed in our DFT code, in a cell that a learned potential had quenched. A defect's structure is a minimum from a search about one site. It needn't be the lowest there, nor its charge the stable one. The cell has one defect for about 100 O, and a uniform background cancels any charge. Its O are matched to the perfect film's by the least movement, which also names any vacant site, and a distance from the defect is from the nearest of that site and its H. r²SCAN and LAK are meta-GGAs, and HSE06 is a screened hybrid. A quadrupole coupling, as NMR sees it, is C_Q = eQV_zz/h, where V_zz is the largest principal value in size of the electric field gradient at the nucleus, with the atoms at rest and no spin. η is that tensor's asymmetry, from 0 to 1, and near 1 the sign of C_Q means little. Q is 2.85783 for ²H, −25.58 for ¹⁷O, 772 for ¹¹⁵In, 107 for ⁷¹Ga and 122 for ⁶⁷Zn, in mb (Pyykkö, Mol. Phys. 116, 1328, 2018), the last good to 8%. The cores are frozen, so their polarisation is left out. The atoms described are any H, any hydroxyl's O, the nearest metal to any H on metal and, where electrons are trapped, the nearby metal or pair of metals whose spheres gain most s electrons in r²SCAN. Beside an H, those must also match the metals that hold the electrons in our DFT code. If that leaves no O or no metal, the most changed one is added, which is that within 4 Å whose 1s level the defect moves most, up or down. In, Ga and Zn count as bonded to O within 2.65, 2.35 and 2.5 Å, and to H within 2.45, 2.2 and 2.25, and H to O within 1.3.", "film's_making": "The film is modelled by 8 cubic, periodic and stoichiometric cells of 168 atoms, with no surface and no hydrogen of their own. A learned potential cooled each from a melt, at 270 K/ps from 1,900 to 700 K, at no pressure. r²SCAN relaxed the cells to zero pressure, though a cube keeps a shear stress of about 1 GPa, and aged them: it put a vacancy (neutral, and +2) or a proton at each O, or a hydride beside each metal atom, relaxed, undid that and relaxed again, and kept any form that was over 0.04 eV lower with no O–O or metal–metal bond. A wider search can still find lower ones. A sputtered or ALD film isn't made so, and its structure may differ.", "known_errors": "Against PySCF's r²SCAN with all electrons in 11 small molecules, the gradients at In, Ga and Zn were on average 10 to 12% too small with the usual potentials, and 2 to 4% with semicore ones, which free the next s and p shells. With either they were about 4% too small at O, and 3% too large at H. In four cells of amorphous InGaZnO₄, semicore potentials raised In's by 10%, Ga's by 9% and Zn's by 4%. No value here is corrected for that. In five defects' cells with the usual potentials, a cutoff of 600 eV or four k-points moved an element's in r²SCAN by under 1% on average. No larger cell was tried, and no second code has repeated a film.", "lab_check": "Against seven measured couplings of Zn, Ga and O in crystalline oxides and hydroxides, r²SCAN's median miss was 20%, which misses our bar of 15%, LAK's 20% and HSE06's 18%. r²SCAN's were 20 to 26% too small at three Ga, 43% at the one Zn, and up to 17% too large at three O. With semicore potentials, which we tried afterwards, its median miss was 18%. We found none at In or H, or in a film.", "series": "Quadrupole couplings: added H atoms in amorphous InGaZnO₄ (cooled at 270 K/ps)", "cell": {"name": "cell 8, site 125", "atoms_with_no_defect": "In24 Ga24 Zn24 O96", "side_Å": 12.96, "film's_density_g/cm³": 5.75}, "charge": "−1", "hydrogen_is": "H on metal", "atoms_within_4_Å_of_the_defect_or_described_below,_by_their_numbers_in_this_cell,_xyz_in_Å": "H 168: 0.00 0.00 0.00; Zn 63: -0.35 -1.51 0.62; In 7: 0.93 1.53 0.43; O 109: 2.32 0.52 -0.87; O 148: -1.21 2.16 0.69; O 101: -0.70 -2.37 -1.01; O 96: -1.69 -0.65 2.01; O 162: 0.79 0.71 2.76; Ga 32: -2.33 1.01 1.61; Zn 68: -2.29 1.63 -1.09; O 158: 0.70 -2.28 2.07; O 125: -2.21 0.24 -2.38; O 161: 0.33 -0.47 -3.21; Ga 25: 3.18 -1.02 -1.08; In 20: -1.30 -1.69 -2.85; O 134: 1.51 3.21 -0.96; In 9: -0.15 -1.15 3.57; O 159: -3.67 0.90 0.31; Zn 70: -0.78 1.19 -3.55; O 124: 2.25 2.73 1.51", "about_this_form": ["This form came from a search for H on metal, which usually isn't the lowest at this charge: in r²SCAN a hydroxyl beside a metal–metal bond is often lower."], "nuclei": [{"nucleus": "²H of atom 168", "is": "an H on metal", "neighbours_(and_how_many_O_each_metal_has)": "Zn at 1.67 Å (3 O), In at 1.84 Å (5 O); nearest O at 2.54 and 2.57 Å", "C_Q_MHz": {"r²SCAN": 0.075, "LAK": 0.078, "HSE06": 0.078}, "η": {"r²SCAN": 0.15, "LAK": 0.15, "HSE06": 0.17}}, {"nucleus": "¹⁷O of atom 109", "is": "the most changed O within 4 Å", "neighbours_(and_how_many_O_each_metal_has)": "Ga at 1.78 Å (4 O), Zn at 1.93 Å (5 O), In at 2.16 Å (5 O)", "from_the_defect_Å": 2.53, "in_the_perfect_film": "Ga at 1.80 Å (4 O), Zn at 2.03 Å (5 O), In at 2.10 Å (5 O)", "moved_from_there_Å": 0.27, "in_the_perfect_film_in_r²SCAN": {"C_Q_MHz": 6.08, "η": 0.68}, "C_Q_MHz": {"r²SCAN": 5.45, "LAK": 5.1, "HSE06": 5.62}, "η": {"r²SCAN": 0.58, "LAK": 0.58, "HSE06": 0.6}}, {"nucleus": "⁶⁷Zn of atom 63", "is": "the nearest metal to an H on metal", "neighbours": "O at 1.88, 1.94 and 2.11 Å; H at 1.67 Å; nearest metal In at 2.98 Å", "from_the_defect_Å": 1.67, "in_the_perfect_film": "O at 1.88, 1.93, 2.05 and 2.09 Å; nearest metal In at 2.90 Å", "moved_from_there_Å": 0.84, "in_the_perfect_film_in_r²SCAN": {"C_Q_MHz": -26.5, "η": 0.45}, "C_Q_MHz": {"r²SCAN": 24.5, "LAK": 25.1, "HSE06": 25.3}, "η": {"r²SCAN": 0.8, "LAK": 0.77, "HSE06": 0.8}}], "other_atoms_within_4_Å": {"columns": "the atom (and its neighbours), its distance from the defect in Å, C_Q in MHz in the perfect film in r²SCAN, the same here in r²SCAN, LAK and HSE06, and η here in r²SCAN", "rows": ["In 7 (5 O and 1 H, was 5 O) 1.84 190 -318 -316 -335 0.80", "O 148 (InGaZn2) 2.57 -3.14 -3.10 -3.04 -3.20 0.21", "O 101 (In2Zn) 2.67 5.05 5.30 4.75 5.60 0.42", "O 96 (In2GaZn) 2.70 -3.59 -3.19 -3.09 -3.28 0.64", "O 162 (In3Ga) 2.96 -2.72 -2.47 -2.42 -2.53 0.72", "Ga 32 (4 O) 3.00 12.1 11.9 12.1 12.6 0.88", "Zn 68 (4 O) 3.01 -29.2 -28.3 -28.6 -29.5 0.83", "O 158 (In2Zn) 3.16 4.34 5.56 5.14 5.85 0.80", "O 125 (InZn3) 3.26 3.57 3.61 3.34 3.75 0.47", "O 161 (InGaZn) 3.26 5.66 5.60 5.28 5.74 0.55", "Ga 25 (4 O) 3.51 -20.0 -22.2 -22.2 -23.4 0.57", "In 20 (6 O) 3.57 220 228 226 241 0.52", "O 134 (InGa2Zn) 3.67 3.43 3.48 3.21 3.68 0.64", "In 9 (6 O) 3.76 -206 -177 -174 -188 0.20", "O 159 (Ga2Zn) 3.79 2.62 -2.59 -2.46 -2.72 0.86", "Zn 70 (5 O) 3.82 19.9 21.3 21.8 21.6 0.29", "O 124 (In2Ga) 3.85 5.46 5.47 5.09 5.72 0.29"]}, "run_times": ["r²SCAN ground state, with core levels and field gradients, in VASP, 2 runs (168 to 169 atoms): 603 to 765 s each on 16 vCPUs (AMD EPYC, Intel Xeon).", "LAK ground state, with core levels and field gradients, in VASP (169 atoms): 1,285 s on 16 vCPUs (AMD EPYC).", "HSE06 ground state, with core levels and field gradients, in VASP (169 atoms): 3,278 s on 16 vCPUs (AMD EPYC)."]}